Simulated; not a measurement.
{"material": "amorphous Nb₂O₅", "defect": "O vacancy", "method": "These results are calculated by density functional theory, in the hybrid HSE06 unless a key names another functional. The film is modelled by 6 periodic cells, with no surface, which were chosen from 8 for a low energy and a wide gap. First the learned potential PET-MAD-S 1.6 quenched them from the melt at about 60 K/ps, with springs to keep hot anions from pairing. r²SCAN then aged each by keeping whichever of over 100 local disturbances lowered it, and r²SCAN+rVV10 relaxed it to zero stress. Plain r²SCAN then relaxed its atoms once more. Each site is a random O atom of a cell. The film only relaxes about the defect, and isn't melted or annealed with it. The search can move the defect by a bond or more, and to another place at each charge. Our plane-wave PAW DFT code relaxed each charge at fixed volume and spin, first in r²SCAN (500 eV) from distorted starts and from the neighbouring charges' structures, and then in HSE06 (450 eV) from the best of those, at Γ. Spin–orbit coupling and zero-point motion are left out. Charged cells have Kumagai and Oba's correction, and vertical levels that of Gake et al., both in our own code, with the film's dielectric constants from perturbation theory in r²SCAN, at Γ in one to three of its cells. A carrier that is trapped away from the defect gets a point charge of its own, even in a neutral cell. Where such a neutral has one pair and no spin, the defect's point charge is shifted by the dipole of the ions' moves. With a distant carrier the correction is rough, and can be off by more than the error stated below.", "known_error": "In our tests, mostly on vacancies, H and main-group guests in oxides and nitrides, a site's thermodynamic level in HSE06 moved by 0.05 eV in VASP at the same structures (root mean square), by 0.2 in a cell four times as large, and by 0.2 with 60% more starts, which moved a mean of six sites by 0.1. Most hardly moved, and a few by 1 eV or more. Those starts moved HSE06's vertical levels by 0.4 eV, and formation energies in both HSE06 and r²SCAN by 0.2, apart from two sites in Si₃N₄. Where we compared them, HSE06's gaps of such cells lay from about 1.5 eV under measured ones (SiO₂ and AlN) to about 1 over (Nb₂O₅), so whether a level near an edge is in a real film's gap isn't settled.", "check_against_measurements": "In HSE06, eleven vertical levels in amorphous oxides were 0.9 eV from measured absorption, photoemission and detrapping energies (root mean square), which misses our bar of 0.6, though an absorption also has the attraction that these leave out. The error in a change was 1.2 eV, against 2.1 for predicting none. HSE06's thermodynamic levels in two silicate glasses failed against redox potentials in melts: under 80% of pairs were in order, and changes were worse than predicting none. A melt compensates each charge and these cells don't, and the errors follow the defect's charge, by about 1 eV for each unit.", "warnings": ["Some of these results are doubtful; see the notes after them."], "definitions": "A level is the Fermi level at which two relaxed charges are equal in energy, whatever barrier lies between them. A vertical level keeps the atoms of its first charge, and has no attraction between electron and hole. Each method's edges are its own highest filled and lowest empty levels of the same cell with nothing added. They can be tail states, and they and the film's own traps can lie on the miscoordinated atoms that a fast quench leaves. U is the level at which a charge gains an electron less that at which it loses one. It is given only at sites where every carrier is on or beside the defect, so its mean needn't be the difference of the mean levels. A carrier counts as spread if under about half of it lies in a sphere of 15 atoms' volume. So small a cell can't hold a shallow, hydrogen-like state. A state with no unpaired electron is spin-restricted. Each method has its own state of each charge, which is the lowest that it found before any correction, except that one with a spread carrier has to be 0.7 eV lower to count, and one with a carrier trapped elsewhere 0.5 eV. Charges that weren't tried can be lower, as the film itself can trap further carriers. A bond is any contact within 0.45 Å of the covalent radii's sum that no third atom bridges at over 80°. But two cations, or two anions, that have two N or O neighbours in common count as bonded only if they share a filled orbital near the gap. Formation energies have the Fermi level at the method's own valence edge, and exchange atoms with O₂ molecules. They leave out what the glass itself gained, where undoing the defect shows a gain. That as first relaxed is of the vacancy where it was made, with no search.", "charges_tried": ["+2", "+1", "0", "−1", "−2"], "sites": 6, "levels": [{"charges": "+2/+1", "above_valence_edge_in_hse06_ev": null, "below_conduction_edge_in_hse06_ev": null, "above_valence_edge_by_site_in_hse06_ev": [3.84, 3.71, 4.1, 3.68, null, 3.85], "above_valence_edge_in_r2scan_ev": null, "notes_on_hse06": ["At 1 of the 6 sites there is no value, as our model of point charges can't reliably place the carriers of charge +1."]}, {"charges": "+1/0", "above_valence_edge_in_hse06_ev": null, "below_conduction_edge_in_hse06_ev": null, "above_valence_edge_by_site_in_hse06_ev": [3.66, 3.16, 3.8, 3.73, null, 4.01], "above_valence_edge_where_all_carriers_are_on_or_beside_the_defect_in_hse06_ev": null, "above_valence_edge_in_r2scan_ev": null, "notes_on_hse06": ["At 4 of the 6 sites a carrier lies mainly on the film's atoms beyond the defect's first neighbours at charge 0, in a trap that the film has anyway or that the defect made, or the defect has moved.", "At 1 of the 6 sites there is no value, as our model of point charges can't reliably place the carriers of charge +1 and 0."]}, {"charges": "0/−1", "above_valence_edge_in_hse06_ev": null, "below_conduction_edge_in_hse06_ev": null, "above_valence_edge_by_site_in_hse06_ev": [3.75, 3.94, null, 4.13, null, null], "above_valence_edge_where_all_carriers_are_on_or_beside_the_defect_in_hse06_ev": {"mean": 4.13, "sites": 1}, "above_valence_edge_in_r2scan_ev": null, "notes_on_hse06": ["At 2 of the 6 sites a carrier lies mainly on the film's atoms beyond the defect's first neighbours at charge 0 and −1, in a trap that the film has anyway or that the defect made, or the defect has moved.", "At 2 of the 6 sites there is no value, as our model of point charges can't reliably place the carriers of charge −1.", "At 1 of the 6 sites there is no value, as our model of point charges can't reliably place the carriers of charge 0."]}, {"charges": "−1/−2", "above_valence_edge_in_hse06_ev": null, "below_conduction_edge_in_hse06_ev": null, "above_valence_edge_by_site_in_hse06_ev": [3.98, 4.0, null, 4.07, 4.08, null], "above_valence_edge_where_all_carriers_are_on_or_beside_the_defect_in_hse06_ev": {"mean": 4.07, "sites": 1}, "above_valence_edge_in_r2scan_ev": null, "notes_on_hse06": ["At 3 of the 6 sites a carrier lies mainly on the film's atoms beyond the defect's first neighbours at charge −1 and −2, in a trap that the film has anyway or that the defect made, or the defect has moved.", "At 1 of the 6 sites there is no value, as our model of point charges can't reliably place the carriers of charge −1 and −2.", "At 1 of the 6 sites there is no value, as our model of point charges can't reliably place the carriers of charge −1."]}, {"charges": "+2/0", "above_valence_edge_in_hse06_ev": null, "below_conduction_edge_in_hse06_ev": null, "above_valence_edge_by_site_in_hse06_ev": [3.75, 3.43, 3.95, 3.7, null, 3.93], "above_valence_edge_where_all_carriers_are_on_or_beside_the_defect_in_hse06_ev": null, "above_valence_edge_in_r2scan_ev": null, "notes_on_hse06": ["At 4 of the 6 sites a carrier lies mainly on the film's atoms beyond the defect's first neighbours at charge 0, in a trap that the film has anyway or that the defect made, or the defect has moved.", "At 1 of the 6 sites there is no value, as our model of point charges can't reliably place the carriers of charge 0."]}, {"charges": "+1/−1", "above_valence_edge_in_hse06_ev": null, "below_conduction_edge_in_hse06_ev": null, "above_valence_edge_by_site_in_hse06_ev": [3.71, 3.55, null, 3.93, null, null], "above_valence_edge_where_all_carriers_are_on_or_beside_the_defect_in_hse06_ev": {"mean": 3.93, "sites": 1}, "above_valence_edge_in_r2scan_ev": null, "notes_on_hse06": ["At 2 of the 6 sites a carrier lies mainly on the film's atoms beyond the defect's first neighbours at charge −1, in a trap that the film has anyway or that the defect made, or the defect has moved.", "At 2 of the 6 sites there is no value, as our model of point charges can't reliably place the carriers of charge −1.", "At 1 of the 6 sites there is no value, as our model of point charges can't reliably place the carriers of charge +1."]}, {"charges": "0/−2", "above_valence_edge_in_hse06_ev": null, "below_conduction_edge_in_hse06_ev": null, "above_valence_edge_by_site_in_hse06_ev": [3.86, 3.97, null, 4.1, null, 4.01], "above_valence_edge_where_all_carriers_are_on_or_beside_the_defect_in_hse06_ev": {"mean": 4.1, "sites": 1}, "above_valence_edge_in_r2scan_ev": null, "notes_on_hse06": ["At 3 of the 6 sites a carrier lies mainly on the film's atoms beyond the defect's first neighbours at charge 0 and −2, in a trap that the film has anyway or that the defect made, or the defect has moved.", "At 1 of the 6 sites there is no value, as our model of point charges can't reliably place the carriers of charge −2.", "At 1 of the 6 sites there is no value, as our model of point charges can't reliably place the carriers of charge 0."]}], "vertical_levels": [{"from_charge": "+1", "to_charge": "+2", "above_valence_edge_in_hse06_ev": null, "below_conduction_edge_in_hse06_ev": null, "above_valence_edge_by_site_in_hse06_ev": [2.81, 2.48, 3.16, 2.48, null, 3.04], "notes_on_hse06": ["At 1 of the 6 sites there is no value, as a carrier lay away from the defect, the orbital nearest the gap wasn't the defect's, the changed state wasn't found on it, a calculation failed, or a relaxed state is in doubt. Any mean leaves such sites out."]}, {"from_charge": "0", "to_charge": "+1", "above_valence_edge_in_hse06_ev": null, "below_conduction_edge_in_hse06_ev": null, "above_valence_edge_by_site_in_hse06_ev": [null, null, null, 2.2, null, null], "notes_on_hse06": ["At 5 of the 6 sites there is no value, as a carrier lay away from the defect, the orbital nearest the gap wasn't the defect's, the changed state wasn't found on it, a calculation failed, or a relaxed state is in doubt. Any mean leaves such sites out."]}, {"from_charge": "−1", "to_charge": "0", "above_valence_edge_in_hse06_ev": {"mean": 2.91, "sites": 1}, "below_conduction_edge_in_hse06_ev": {"mean": 1.39, "sites": 1}, "above_valence_edge_by_site_in_hse06_ev": [null, null, null, 2.91, null, null], "notes_on_hse06": ["At 5 of the 6 sites there is no value, as a carrier lay away from the defect, the orbital nearest the gap wasn't the defect's, the changed state wasn't found on it, a calculation failed, or a relaxed state is in doubt. Any mean leaves such sites out."]}, {"from_charge": "−2", "to_charge": "−1", "above_valence_edge_in_hse06_ev": {"mean": 3.41, "sites": 1}, "below_conduction_edge_in_hse06_ev": {"mean": 0.89, "sites": 1}, "above_valence_edge_by_site_in_hse06_ev": [null, null, null, 3.41, null, null], "notes_on_hse06": ["At 5 of the 6 sites there is no value, as a carrier lay away from the defect, the orbital nearest the gap wasn't the defect's, the changed state wasn't found on it, a calculation failed, or a relaxed state is in doubt. Any mean leaves such sites out."]}], "u_by_charge_in_hse06_ev": {"+1": null, "0": {"mean": 0.4, "sites": 1}, "−1": {"mean": -0.07, "sites": 1}}, "neutral_formation_energy_as_first_relaxed_in_hse06_ev": {"mean": 4.67, "standard_deviation": 0.62, "sites": 6}, "neutral_formation_energy_as_first_relaxed_in_r2scan_ev": {"mean": 4.43, "standard_deviation": 0.41, "sites": 3}, "states_in_hse06": [{"charge": "+2", "sites_where_it_is_the_lowest_of_the_charges_tried_somewhere_in_the_gap": 3, "sites_where_the_lowest_charge_is_unknown_as_one_has_no_energy": 3, "sites_by_unpaired_electrons": {"0": 6}, "formation_energy_in_hse06_ev": {"mean": -3.64, "standard_deviation": 0.41, "sites": 6}, "formation_energy_in_r2scan_ev": {"mean": -1.87, "standard_deviation": 0.29, "sites": 6}}, {"charge": "+1", "sites_by_where_its_carriers_lie": {"on or beside the defect": 5, "bound, but perhaps away from the defect": 1}, "sites_where_it_is_the_lowest_of_the_charges_tried_somewhere_in_the_gap": 1, "sites_where_the_lowest_charge_is_unknown_as_one_has_no_energy": 3, "sites_by_unpaired_electrons": {"1": 6}, "sites_by_element_with_most_spin": {"Nb": 6}, "formation_energy_in_hse06_ev": null, "formation_energy_in_r2scan_ev": null}, {"charge": "0", "sites_by_where_its_carriers_lie": {"some trapped elsewhere in the film": 4, "on or beside the defect": 1, "bound, but perhaps away from the defect": 1}, "sites_where_it_is_the_lowest_of_the_charges_tried_somewhere_in_the_gap": 3, "sites_where_the_lowest_charge_is_unknown_as_one_has_no_energy": 3, "sites_by_unpaired_electrons": {"2": 3, "0": 3}, "sites_by_element_with_most_spin": {"Nb": 3}, "formation_energy_in_hse06_ev": null, "formation_energy_in_r2scan_ev": null}, {"charge": "−1", "sites_by_where_its_carriers_lie": {"some trapped elsewhere in the film": 5, "on or beside the defect": 1}, "sites_where_it_is_the_lowest_of_the_charges_tried_somewhere_in_the_gap": 2, "sites_where_the_lowest_charge_is_unknown_as_one_has_no_energy": 3, "sites_by_unpaired_electrons": {"1": 4, "3": 2}, "sites_by_element_with_most_spin": {"Nb": 6}, "formation_energy_in_hse06_ev": null, "formation_energy_in_r2scan_ev": null}, {"charge": "−2", "sites_by_where_its_carriers_lie": {"some trapped elsewhere in the film": 5, "on or beside the defect": 1}, "sites_where_it_is_the_lowest_of_the_charges_tried_somewhere_in_the_gap": 3, "sites_where_the_lowest_charge_is_unknown_as_one_has_no_energy": 3, "sites_by_unpaired_electrons": {"2": 3, "0": 2, "4": 1}, "sites_by_element_with_most_spin": {"Nb": 4}, "formation_energy_in_hse06_ev": null, "formation_energy_in_r2scan_ev": null}], "film": {"cells": 6, "atoms_in_a_cell": {"Nb": 30, "O": 75}, "atoms_of_all_its_cells_by_number_of_bonds_in_r2scan": {"Nb": {"4": 2, "5": 55, "6": 112, "7": 11}, "O": {"1": 3, "2": 316, "3": 127, "4": 4}}, "density_in_r2scan_rvv10_g_per_cm3": 4.32, "static_dielectric_constant_in_r2scan": 28.46, "electronic_dielectric_constant_in_r2scan": 4.97, "gap_in_hse06_ev": 4.31, "gap_in_r2scan_ev": 3.21, "cells_found_to_trap_one_hole_stably_with_nothing_added_in_hse06": "6 of 6", "level_of_that_hole_above_valence_edge_in_hse06_ev": {"mean": 1.13, "standard_deviation": 0.15, "sites": 6}, "cells_found_to_trap_one_electron_stably_with_nothing_added_in_hse06": "6 of 6", "level_of_that_electron_above_valence_edge_in_hse06_ev": {"mean": 3.94, "standard_deviation": 0.12, "sites": 6}}, "notes_on_the_results": {"warnings": ["A later check found that this learned potential's quench tends to leave Nb₂O₅ too open. We haven't tested how that affects the defects."]}, "run_times": ["a batch of r²SCAN relaxations in our DFT code, 209 runs (104 to 105 atoms): 14 to 1,519 s each on 16 vCPUs (AMD EPYC, Intel Xeon).", "a batch of HSE06 relaxations in our DFT code, 56 runs (2 to 105 atoms): 22 to 1,931 s each on 16 vCPUs (AMD EPYC).", "a batch of HSE06 single points in our DFT code, 6 runs (104 atoms): 37 to 234 s each on 16 vCPUs (AMD EPYC).", "a further r²SCAN relaxation in our DFT code, 9 runs (104 atoms): 17 to 383 s each on 16 vCPUs (AMD EPYC, Intel Xeon).", "a further HSE06 relaxation in our DFT code, 7 runs (104 atoms): 98 to 331 s each on 16 vCPUs (AMD EPYC, Intel Xeon)."]}